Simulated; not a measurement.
{"formula": "Ti0.75Ta2.25Ge", "space_group": "I-4", "property": "random alloy", "of": {"alloy": "(Ti1-xTax)3Ge", "x": 0.75}, "method": {"name": "r²SCAN on a special quasirandom cell of 64 atoms, at 0 K and without the entropy of mixing", "program": "The DFT code, and icet 4.0 for the arrangement", "known_error": "We have no test on such alloys, and in our tests on eight alloys of two metals, the mixing energy missed the measured or fitted one by 17 meV per atom on average, and by 48 in Cu–Au."}, "notes": ["Ti is spread evenly over 3 kinds of site, though real atoms may prefer one."], "values": {"mixing_energy_meV_per_atom": -11.2, "interaction_parameter_eV_per_shared_site": -0.079, "formation_energy_eV_per_atom": -0.365, "net_spin_moment_μB_per_atom": 0.0, "density_g_per_cm3": 12.52, "volume_Å3_per_atom": 17.09, "volume_above_vegards_law_percent": -0.3}, "structure": {"cell": {"a": 10.313, "c": 5.143}, "sites": [[{"Ti": 0.25, "Ta": 0.75}, "8g", 0.016, 0.1436, 0.2358], [{"Ti": 0.25, "Ta": 0.75}, "8g", 0.0835, 0.6008, 0.0285], [{"Ti": 0.25, "Ta": 0.75}, "8g", 0.1893, 0.7147, 0.4901], ["Ge", "8g", 0.0279, 0.21, 0.7315]], "relaxed_in": "r²SCAN", "starting_structure": "one between the relaxed Ti3Ge and Ta3Ge, both begun in the structure of Ti3Ge, which is a calculated one from the Materials Project"}, "ground_state": {"method": "r²SCAN", "program": "dft", "energy_above_hull_meV_per_atom": 42}, "notes_on_the_results": {"notes": ["Among measured and predicted phases the hull is of Ta3Ge (P4_2/n), Ti5Ge3 (P6_3/mcm) and Ta (P-42_1m), and lies 53 meV per atom below the end members in this structure, from which the mixing energy is taken.", "The mixing energy takes the end members on the cell's own k-points, and would be −11.1 meV per atom with them on their usual meshes. In our tests on small cells of metals, the k-points left errors of up to 4 meV per atom in the mixing energy.", "The cell's spins were started in the antiferromagnetic order that was found for Ti3Ge. No other start was tried, so a lower state may exist, and a real alloy's spins may be disordered. The mixing energy is taken from each end member's own lowest state, which for Ta3Ge has no moments.", "The cell ended with next to no moment.", "The structure is the supercell's average, in Ti3Ge's symmetry, and the atoms lie up to 0.07 Å from its sites. A learned potential took the relaxation's first steps, and DFT finished it.", "The formation energy is relative to bcc Ta, ω-Ti (lower in r²SCAN than its usual form) and diamond Ge."]}, "run_times": {"this_property": ["r²SCAN single point, 3 runs (16 atoms): from 20 s (160 k-points, light settings) to 58 s (45 k-points, spin-polarised) on 4 vCPUs (AMD EPYC), summing to 1.8 min.", "r²SCAN single point, 11 runs (16 atoms): from 16 s (160 k-points, spin-polarised, light settings) to 60 s (320 k-points, spin-polarised) on 16 vCPUs, summing to 5.7 min.", "r²SCAN relaxation, 5 runs (16 atoms, spin-polarised): from 36 s (160 k-points, 4 steps) to 3.9 min (320 k-points, 5 steps) on 16 vCPUs (AMD EPYC), summing to 6.7 min.", "r²SCAN single point, 2 runs (16 atoms, 160 k-points, spin-polarised, light settings): 2.7 to 3.3 min each on 16 vCPUs (AMD EPYC).", "r²SCAN single point with band energies (16 atoms, 320 k-points, bands at 309 k-points, spin-polarised): 2.0 min on 16 vCPUs (AMD EPYC).", "The learned potential PET-MAD, first guess at the structure, which DFT may not use (16 atoms): 11 s on 4 vCPUs (AMD EPYC).", "r²SCAN single point, 4 runs (16 atoms): from 18 s (160 k-points, light settings) to 26 s (45 k-points, spin-polarised) on 4 vCPUs (AMD EPYC), summing to 87 s.", "r²SCAN single point, 13 runs: from 12 s (16 atoms, 320 k-points) to 2.9 min (64 atoms, 100 k-points) on 16 vCPUs (AMD EPYC), summing to 11 min.", "r²SCAN relaxation, 4 runs: from 9 s (16 atoms, 45 k-points, 5 steps) to 12 min (64 atoms, 48 k-points, spin-polarised, 5 steps) on 16 vCPUs (AMD EPYC), summing to 25 min.", "r²SCAN single point with band energies (16 atoms, 160 k-points, bands at 166 k-points): 36 s on 16 vCPUs (AMD EPYC).", "The learned potential PET-OMat, relaxations of the shaken end members, with the choice of their supercell (64 atoms): 43 s on 4 vCPUs (AMD EPYC).", "icet and the learned potential PET-OMat, search for a special quasirandom structure, and its relaxation to start DFT from (64 atoms): 31 s on 4 vCPUs (AMD EPYC).", "Together these used 16 vCPU-hours.", "Its runs, timed or not, include those on its pure end members."]}}